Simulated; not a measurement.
{"formula": "C13H13NO3S", "space_group": "P2_1", "property": "Bader charges", "method": {"name": "r²SCAN+rVV10, with Bader's analysis of the density", "program": "our DFT code", "known_error": "In our tests on over 100 crystals, our DFT code's and VASP's mean charges of an element differed by 0.01 e in the median, and by about 0.3 e at most, in perchlorates, where our DFT code's match a calculation with all the electrons."}, "notes": ["Sites are numbered by element in the order of the structure's list, and are given only where an element's atoms differ by 0.05 e or more.", "A Bader charge is not an oxidation state: in a salt it's usually smaller, and in an alloy it also counts how the atoms share the space.", "Our own script averages the atoms' charges, and gives any maximum of the density on a bond between two like atoms of a non-metal or metalloid to those atoms.", "The remaining notes are on the crystal's structure and ground state.", "In a crystal of molecules, the gap in r²SCAN+rVV10 was typically 35 to 45% narrower than by G₀W₀ in our tests."], "values": {"mean_charges_e": {"C": 0.06, "H": 0.1, "O": -1.32, "N": -1.4, "S": 3.22}, "charges_of_unlike_sites_e": {"C1": -0.01, "C2": 0.0, "C3": -0.19, "C4": -0.03, "C5": -0.04, "C6": -0.02, "C7": 0.5, "C8": -0.02, "C9": -0.05, "C10": 0.31, "C11": 0.44, "C12": -0.02, "C13": -0.04, "H1": 0.06, "H2": 0.06, "H3": 0.09, "H4": 0.08, "H5": 0.1, "H6": 0.07, "H7": 0.11, "H8": 0.06, "H9": 0.05, "H10": 0.04, "H11": 0.08, "H12": 0.47, "H13": 0.06, "O1": -1.39, "O2": -1.39, "O3": -1.19}, "mean_basin_volumes_Å3": {"C": 10.9, "H": 6.3, "O": 16.5, "N": 13.7, "S": 5.5}}, "structure": {"cell": {"a": 5.316, "b": 7.881, "c": 14.201, "beta": 94.62}, "sites": [["C", "2a", 0.0655, 0.0021, 0.2244], ["C", "2a", 0.0889, 0.853, 0.1738], ["C", "2a", 0.0742, 0.2182, 0.8133], ["C", "2a", 0.1234, 0.5184, 0.7139], ["C", "2a", 0.1685, 0.8841, 0.5284], ["C", "2a", 0.1872, 0, 0.6026], ["C", "2a", 0.2619, 0.2343, 0.7505], ["C", "2a", 0.2871, 0.3843, 0.7009], ["C", "2a", 0.3575, 0.7649, 0.5186], ["C", "2a", 0.3465, 0.1754, 0.0201], ["C", "2a", 0.3979, 0.9951, 0.6672], ["C", "2a", 0.4119, 0.376, 0.3412], ["C", "2a", 0.4332, 0.2617, 0.4157], ["H", "2a", 0.0033, 0.8877, 0.4784], ["H", "2a", 0.0387, 0.0916, 0.6104], ["H", "2a", 0.1459, 0.6368, 0.6767], ["H", "2a", 0.1917, 0.1071, 0.2145], ["H", "2a", 0.2302, 0.8398, 0.1235], ["H", "2a", 0.1795, 0.1909, 0.0588], ["H", "2a", 0.2498, 0.3757, 0.2898], ["H", "2a", 0.2852, 0.1691, 0.4227], ["H", "2a", 0.3435, 0.6742, 0.461], ["H", "2a", 0.3815, 0.2931, 0.9828], ["H", "2a", 0.4358, 0.3948, 0.6531], ["H", "2a", 0.4655, 0.0062, 0.9207], ["H", "2a", 0.4899, 0.6482, 0.9308], ["O", "2a", 0.0697, 0.885, 0.8242], ["O", "2a", 0.1559, 0.5556, 0.0615], ["O", "2a", 0.4329, 0.1044, 0.7429], ["N", "2a", 0.3091, 0.031, 0.9555], ["S", "2a", 0.0568, 0.0328, 0.883]], "relaxed_in": "r²SCAN+rVV10", "starting_structure": "a measured one from the Crystallography Open Database"}, "ground_state": {"method": "r²SCAN+rVV10", "program": "our DFT code", "energy_above_hull_meV_per_atom": 233, "magnetic_order": "none"}, "run_times": {"this_property": ["Our DFT code, r²SCAN+rVV10 single point with Bader charges (62 atoms, 72 k-points): 55 s on 16 vCPUs (Intel Xeon)."]}}